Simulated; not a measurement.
{"formula": "LiTl2PuBr6", "space_group": "P2_1/c", "property": "magnetic ground state among collinear orders", "method": {"name": "r²SCAN+U (U = 1 eV on Pu)", "program": "dft", "known_error": "Our tests don't give its error for the magnetic order of a compound of Np or Pu, and it can choose the wrong order, or give one to a crystal that really has none."}, "notes": ["The moments are spins alone, and a site's is that within a sphere whose radius is about 0.4 of its atom's shortest bond.", "The values with spin–orbit coupling rest on a further run, with no atom moved and the spins started along c. All the others leave it out. A small change in an actinide's spin doesn't show that the coupling matters little.", "The moments on plutonium are the spins alone, without the orbital moment, which opposes the spin and is usually as large or larger. The real moments on plutonium, and their order, may be quite different, or they may vanish. With five 5f electrons plutonium's real moment is about 1 μB at most, and with six it is zero, so a larger spin here doesn't mean a larger real moment.", "With spin–orbit coupling a gap in r²SCAN+U is usually too narrow, so it needn't be nearer the real one than the gap without."], "caution": "Some of these results are doubtful; see the notes after them.", "structure": {"cell": {"a": 7.538, "b": 7.937, "c": 13.147, "beta": 124.36}, "sites": [["Li", "2a", 0, 0, 0], ["Tl", "4e", 0.2226, 0.0761, 0.7465], ["Pu", "2d", 0.5, 0, 0.5], ["Br", "4e", 0.1433, 0.2035, 0.4544], ["Br", "4e", 0.2584, 0.6958, 0.4546], ["Br", "4e", 0.3369, 0.0167, 0.2434]], "relaxed_in": "r²SCAN+U (U = 1 eV on Pu)", "starting_structure": "a calculated one from the Alexandria database"}, "values": {"magnetic_order": "ferromagnetic", "kind_of_order_is_decided_in_this_method": false, "net_moment_μB_per_formula_unit": 5.0, "magnetisation_T": 0.18, "site_moments_μB": {"Pu": 4.8}, "with_spin_orbit": {"sizes_of_spin_moments_μB": {"Pu": 4.64}, "net_spin_moment_μB_per_formula_unit": 4.85}, "without_it_on_the_same_k_points": {"sizes_of_spin_moments_μB": {"Pu": 4.8}, "net_spin_moment_μB_per_formula_unit": 5.0}, "list_of_orders": [{"order": "parallel spins", "energy_meV_per_magnetic_atom": 0}, {"order": "spins opposed in all of the Pu–Pu pairs at 7.54 Å and all at 7.68 Å", "energy_meV_per_magnetic_atom": 0.1}, {"order": "spins opposed in none of the Pu–Pu pairs at 7.54 Å and half at 7.68 Å", "energy_meV_per_magnetic_atom": 0.1}, {"order": "spins opposed in all of the Pu–Pu pairs at 7.54 Å and half at 7.68 Å", "energy_meV_per_magnetic_atom": 0.1}]}, "ground_state": {"method": "r²SCAN+U", "program": "dft", "energy_above_hull_meV_per_atom": 28}, "notes_on_the_results": {"notes": ["By their coarse meshes of k-points, the list's energies can be several meV off.", "The magnetic order is undecided, since the lowest states are too close to rank with confidence. One of them has opposed spins and no net moment, and the values are for another. The spins lie 7.5 Å or more apart and hardly couple, so they would be paramagnetic at all but the lowest temperatures.", "This is the lowest state found from six collinear starts. The list's distances and energies, per Pu, are from rougher runs with fewer k-points, on the structure relaxed from parallel spins. An order that turns over less often, as with two layers up and two down, or unevenly, as with one spin in four, lies closer to parallel spins, at +0.1 meV per Pu with the full k-points, but isn't counted as the best other state. The list leaves out further states, from +0.2 up.", "The electrons with a U may settle in several states, and this is the lowest that a search found in this cell."]}}